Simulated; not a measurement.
{"formula": "Zr4InSn", "space_group": "P4/mcc", "property": "optical response and colour of a metal", "method": {"name": "r²SCAN", "program": "dft", "known_error": "In our tests on 21 metals, its reflectance near 633 nm missed the measured one by 4 percentage points in the median, but by 19 to 28 in copper, TiN and AuAl₂, and in an earlier test by 38 in VN."}, "notes": ["The spectrum is that of independent particles, without local fields or spin–orbit coupling. The free electrons' damping isn't calculated, but taken as 0.1 eV. The transitions between bands are smeared by 0.1 eV, and their lifetimes, which would smooth peaks and dips, are left out.", "A reflectance is a flat surface's at normal incidence, and the colour is that of its mirror reflection in daylight. They and ε are means over polarisations. The film is free-standing and has that mean ε, and the sunlight is AM1.5G. The sphere is far smaller than the wavelength, and a value for a range is a mean over photon energy.", "The lowest plasmon is taken as the first energy at which ε₁ rises through zero with an ε₂ under 2, or under 5 if that zero is sharp. The strongest peak of energy loss can lie far higher. Over 8 eV ε₁ often grazes zero, so the plasmon can be many eV wide, and another zero could have counted. Its energy hasn't been tested against measurement."], "structure": {"cell": {"a": 6.957, "c": 5.693}, "sites": [["Zr", "8m", 0.1494, 0.3518, 0], ["In", "2a", 0, 0, 0.25], ["Sn", "2c", 0.5, 0.5, 0.25]], "relaxed_in": "r²SCAN", "starting_structure": "a guess, made by putting other elements into a known structure and scaling its cell"}, "values": {"unscreened_plasma_energy_of_free_electrons_eV": 3.16, "least_unscreened_plasma_energy_over_polarisations_eV": 2.76, "polarisation_of_plasmon_and_onset": "along c", "lowest_plasmon_eV": 15.14, "interband_onset_eV": null, "reflectance_percent": {"450 nm": 44, "550 nm": 52, "633 nm": 51, "650 nm": 51}, "permittivity_at_633_nm": {"ε1": 3.4, "ε2": 19}, "interband_ε2": {"0.5 eV": 49, "0.75 eV": 32, "1 eV": 33, "1.25 eV": 22, "1.5 eV": 18, "2 eV": 19, "3 eV": 13, "5 eV": 10}, "colour_CIELAB": {"L*": 77, "a*": -3, "b*": 6, "C*": 7}, "sunlight_absorbed_by_an_opaque_piece_percent": 46, "daylight_through_a_10_nm_film_percent": 25, "width_of_hyperbolic_range_eV": 0.0, "absorption_of_a_small_sphere_in_water_um2_per_um3": {"400 to 700 nm": 17, "700 to 1350 nm": 6.0}, "mean_interband_ε2_from_800_to_2500_nm": 29}, "ground_state": {"method": "r²SCAN", "program": "dft", "energy_above_hull_meV_per_atom": 91, "magnetic_order": "none"}, "notes_on_the_results": {"notes": ["The free electrons' plasma energy is 3.16 eV (2.8 across c and 3.8 along c). The plasmon is given for light polarised along c, where the crystal conducts best. That polarisation's ε₁ first rises through zero at 2.51 eV, but with an ε₂ of 10 that is too damped to count as a plasmon. The lowest zero that is sharp, or has little loss, is the plasmon at 15.14 eV.", "Up to 8 eV, the mean ε₂ of the transitions between bands has a local peak of 11 at 5.9 eV. For light polarised along c, the ε₂ of the transitions between bands is already over 1 at 0.3 eV, the lowest energy that is looked at, so no onset is given. A clear window, in which it stays under 1 just above the plasmon, is looked for only where the plasmon lies under 5 eV.", "At 633 nm, by axis, ε is 6.2 + 22i across c and −2.3 + 13i along c.", "The absorption of a small sphere of it in water has no strong, clear peak between 0.5 and 5 eV, but rises to 44 μm² per μm³ by 5 eV. The sphere's plasmon needs ε₁ near −3.5 and a small ε₂.", "From 0.74 eV to 2.27 eV, ε₁ is negative for one polarisation and positive for another, and that is the widest of several such stretches. But to count as hyperbolic it has to be larger in size than ε₂ in both, and no such range is 0.05 eV wide. Within that stretch it comes nearest at 1.69 eV, where ε is 7.8 + 19i across c and −5.0 + 12i along c."]}, "run_times": {"this_property": ["r²SCAN single point with independent-particle optics (12 atoms, 250 k-points, 194 bands, k·p interpolation between the k-points): 2.5 min on 4 vCPUs (AMD EPYC)."]}}